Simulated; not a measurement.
{"formula": "Ba2Fe2As2N", "space_group": "C2/m", "property": "altermagnetism and spin splitting", "method": {"name": "r²SCAN", "program": "dft", "known_error": "Its classing of a given order agreed with a second analysis for all 137 antiferromagnets in our tests, so it is as sure as the calculated order and structure."}, "notes": ["These values belong to the calculated collinear order, which may well not be the real one, and another order would have others.", "In the calculated order, spins are opposed in half of the Fe–Fe pairs at 3.18 Å and in all at 3.68 Å. The real crystal's pattern can be another.", "The remaining notes are on the crystal's structure and ground state.", "r²SCAN's large moments can open a gap in a chalcogenide or pnictide of Fe, Co or Ni that is really a metal, as FeSe is, though a real gap may also be over twice as wide.", "r²SCAN can choose the wrong magnetic order, or give one to a crystal that really has none."], "caution": "The crystal's structure or ground state is in some doubt; see the notes after the results.", "structure": {"cell": {"a": 11.738, "b": 4.122, "c": 7.592, "beta": 122.42}, "sites": [["Ba", "4i", 0.4497, 0, 0.6986], ["Fe", "4i", 0.1751, 0, 0.0641], ["As", "4i", 0.1973, 0, 0.7549], ["N", "2a", 0, 0, 0]], "relaxed_in": "r²SCAN", "starting_structure": "a calculated one from the Alexandria database"}, "values": {"is_altermagnet": false, "largest_spin_moment_within_a_sphere_μB": 2.76}, "ground_state": {"method": "r²SCAN", "program": "dft", "energy_above_hull_meV_per_atom": 0, "magnetic_order": "antiferromagnetic"}, "notes_on_the_results": {"notes": ["It isn't an altermagnet, since a translation takes one spin's atoms to the other's, which makes the two spins' bands the same at every k-point. None of the orders that were searched is one.", "The remaining notes are on the crystal's structure and ground state.", "In its magnetic order, a distortion shifts atoms by up to 0.03 Å, which is averaged out in the structure that is given."]}}